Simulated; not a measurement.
{"formula": "Fe3Rh12Zn", "space_group": "P4/mmm", "property": "altermagnetism and spin splitting", "method": {"name": "r²SCAN", "program": "dft", "known_error": "Its classing of a given order agreed with a second analysis for all 137 antiferromagnets in our tests, so it is as sure as the calculated order and structure."}, "notes": ["These values belong to the calculated collinear order, which may well not be the real one, and another order would have others.", "In the calculated order, spins are opposed in all of the Fe1–Fe2 pairs at 3.80 Å and in none of the Fe1–Fe1 pairs at 5.35 Å. An element's sites are numbered as they come in the structure. The real crystal's pattern can be another.", "The remaining notes are on the crystal's structure and ground state.", "r²SCAN puts the magnetic metals Cr, Fe and Co too low in energy beside many of their compounds, so one that has been made can seem unstable, most of all where that element is among its competing phases.", "r²SCAN can give a metal moments that are too large, or that the real one lacks, and can choose the wrong order."], "caution": "The crystal's structure or ground state is in some doubt; see the notes after the results.", "structure": {"cell": {"a": 3.782, "c": 15.11}, "sites": [["Fe", "1a", 0, 0, 0], ["Fe", "2g", 0, 0, 0.2512], ["Rh", "1c", 0.5, 0.5, 0], ["Rh", "1d", 0.5, 0.5, 0.5], ["Rh", "2h", 0.5, 0.5, 0.2481], ["Rh", "4i", 0, 0.5, 0.1244], ["Rh", "4i", 0, 0.5, 0.3727], ["Zn", "1b", 0, 0, 0.5]], "relaxed_in": "r²SCAN", "starting_structure": "a calculated one from the Alexandria database"}, "values": {"is_altermagnet": false, "largest_spin_moment_within_a_sphere_μB": 3.36}, "ground_state": {"method": "r²SCAN", "program": "dft", "energy_above_hull_meV_per_atom": 56, "magnetic_order": "antiferromagnetic", "kind_of_order_is_decided_in_this_method": false}, "notes_on_the_results": {"notes": ["It isn't an altermagnet, since a translation takes one spin's atoms to the other's, which makes the two spins' bands the same at every k-point. None of the orders that were searched is one.", "The remaining notes are on the crystal's structure and ground state.", "The magnetic order is undecided, since the lowest states are too close to rank with confidence."]}}